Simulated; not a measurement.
{"formula": "In3Ga4", "space_group": "I4/mmm", "property": "plasma frequency and Fermi velocity", "method": {"name": "r²SCAN", "program": "The DFT code and BoltzTraP2 26.3.1", "known_error": "In our tests on 28 metals, its plasma frequencies missed the measured ones by 13% in the median and were mostly too high, most of all in the magnets Fe and FeSn, at 1.7 and 2.6 times the measured."}, "notes": ["BoltzTraP2 interpolated the bands from 6169 irreducible k-points. The sums over the Fermi surface are at 300 K, without spin–orbit coupling. The plasma frequency is Drude's, unscreened. All electrons are taken to have one mean free path λ, which isn't calculated. Correlations that make electrons heavier are left out."], "structure": {"cell": {"a": 3.237, "c": 28.806}, "sites": [["In", "2a", 0, 0, 0], ["In", "4e", 0, 0, 0.2937], ["Ga", "4e", 0, 0, 0.1328], ["Ga", "4e", 0, 0, 0.4249]], "relaxed_in": "r²SCAN", "starting_structure": "a calculated one from the Alexandria database"}, "values": {"plasma_frequency_eV": 9.76, "rms_fermi_velocity_1e5_m_per_s": 14.1, "resistivity_times_mean_free_path_1e-16_ohm_m2": 7.65, "lowest_plasma_frequency_eV": 8.37, "highest_plasma_frequency_eV": 10.38, "resistivity_times_mean_free_path_along_best_axis_1e-16_ohm_m2": 6.84, "resistivity_times_mean_free_path_along_worst_axis_1e-16_ohm_m2": 10.0}, "ground_state": {"method": "r²SCAN", "program": "dft", "energy_above_hull_meV_per_atom": 102, "magnetic_order": "none"}, "notes_on_the_results": {"notes": ["The plasma frequency is 10.38 eV in the ab plane and 8.37 along c, with a root mean square of 9.76. On their own k-mesh, these sums have 0.40 states per eV and atom at the Fermi level.", "The resistivity times λ is 6.84 × 10⁻¹⁶ Ω m² in the ab plane and 10.0 along c, with a harmonic mean of 7.65."]}, "run_times": {"this_property": ["r²SCAN single point with band energies, 2 runs (7 atoms, 288 k-points): 13 s (bands at 63 k-points) and 20 s (bands at 132 k-points) on 4 vCPUs (AMD EPYC).", "r²SCAN single point with band energies, 11 runs (7 atoms, 288 k-points): from 10 s (bands at 320 k-points) to 34 s (bands at 2,346 k-points) on 16 vCPUs (AMD EPYC), summing to 3.1 min.", "BoltzTraP2, band interpolation and Boltzmann transport, 5 runs (7 atoms, 9 bands): from 18 s (63 irreducible k-points) to 65 s (2,346 irreducible k-points) on 4 vCPUs (AMD EPYC), summing to 2.6 min.", "BoltzTraP2, band interpolation and Boltzmann transport (7 atoms, 9 bands, 6,169 irreducible k-points): 2.7 min on 32 vCPUs (Intel Xeon).", "Together these used 2.5 vCPU-hours."]}}